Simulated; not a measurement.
{"formula": "Zr4GaC3", "space_group": "P6_3/mmc", "property": "optical response and colour of a metal", "method": {"name": "r²SCAN", "program": "dft", "known_error": "In our tests on 21 metals, its reflectance near 633 nm missed the measured one by 4 percentage points in the median, but by 19 to 28 in copper, TiN and AuAl₂, and in an earlier test by 38 in VN."}, "notes": ["The spectrum is that of independent particles, without local fields or spin–orbit coupling. The free electrons' damping isn't calculated, but taken as 0.1 eV. The transitions between bands are smeared by 0.1 eV, and their lifetimes, which would smooth peaks and dips, are left out.", "A reflectance is a flat surface's at normal incidence, and the colour is that of its mirror reflection in daylight. They and ε are means over polarisations. The film is free-standing and has that mean ε, and the sunlight is AM1.5G. The sphere is far smaller than the wavelength, and a value for a range is a mean over photon energy.", "The lowest plasmon is taken as the first energy at which ε₁ rises through zero with an ε₂ under 2, or under 5 if that zero is sharp. The strongest peak of energy loss can lie far higher. Over 8 eV ε₁ often grazes zero, so the plasmon can be many eV wide, and another zero could have counted. Its energy hasn't been tested against measurement."], "values": {"unscreened_plasma_energy_of_free_electrons_eV": 3.24, "least_unscreened_plasma_energy_over_polarisations_eV": 1.63, "polarisation_of_plasmon_and_onset": "across c", "lowest_plasmon_eV": 16.32, "interband_onset_eV": null, "reflectance_percent": {"450 nm": 43, "550 nm": 47, "633 nm": 50, "650 nm": 51}, "permittivity_at_633_nm": {"ε1": 1.9, "ε2": 18}, "interband_ε2": {"0.5 eV": 33, "0.75 eV": 27, "1 eV": 25, "1.25 eV": 20, "1.5 eV": 21, "2 eV": 17, "3 eV": 11, "5 eV": 9.2}, "colour_CIELAB": {"L*": 74, "a*": -1, "b*": 4, "C*": 4}, "sunlight_absorbed_by_an_opaque_piece_percent": 49, "daylight_through_a_10_nm_film_percent": 27, "width_of_hyperbolic_range_eV": 0.0, "absorption_of_a_small_sphere_in_water_um2_per_um3": {"400 to 700 nm": 16, "700 to 1350 nm": 5.4}, "mean_interband_ε2_from_800_to_2500_nm": 24}, "structure": {"cell": {"a": 3.348, "c": 24.834}, "sites": [["Zr", "4e", 0, 0, 0.159], ["Zr", "4f", "1/3", "2/3", 0.0529], ["Ga", "2c", "1/3", "2/3", 0.25], ["C", "2a", 0, 0, 0], ["C", "4f", "1/3", "2/3", 0.612]], "relaxed_in": "r²SCAN", "starting_structure": "a calculated one, made by putting other elements into a structure from the Materials Project or the Crystallography Open Database and relaxing it with the learned potential PET-OMat"}, "ground_state": {"method": "r²SCAN", "program": "dft", "energy_above_hull_meV_per_atom": 0, "magnetic_order": "none"}, "notes_on_the_results": {"notes": ["The DFT code found the electrons' ground state again for the spectrum, with its own PAW datasets, at the structure that an earlier build had relaxed. The spectrum's ε₁ includes, at each photon energy, the part from the empty bands above those that are summed, and from the atoms' cores where their datasets allow that.", "The free electrons' plasma energy is 3.24 eV (3.8 across c and 1.6 along c). The plasmon is given for light polarised across c, where the crystal conducts best. That polarisation's ε₁ first rises through zero at 1.03 eV, but with an ε₂ of 22 that is too damped to count as a plasmon. The lowest zero that is sharp, or has little loss, is the plasmon at 16.32 eV.", "For light polarised across c, the ε₂ of the transitions between bands is already over 1 at 0.3 eV, the lowest energy that is looked at, so no onset is given. A clear window, in which it stays under 1 just above the plasmon, is looked for only where the plasmon lies under 5 eV.", "At 633 nm, depending on the polarisation, it reflects 52% across c and 46% along c, a contrast of 5 points by the unrounded values.", "The absorption of a small sphere of it in water has no strong, clear peak between 0.5 and 5 eV, but rises to 46 μm² per μm³ by 5 eV. The sphere's plasmon needs ε₁ near −3.5 and a small ε₂.", "From 0.3 eV, the lowest energy that is looked at, to 1.03 eV, ε₁ is negative for one polarisation and positive for another, and that is the widest of several such stretches. But to count as hyperbolic it has to be larger in size than ε₂ in both, and no such range is 0.05 eV wide. Within that stretch it comes nearest at 0.54 eV, where ε is −24 + 40i across c and 20 + 33i along c.", "ε₁ only grazes zero at the plasmon of 16.32 eV, so a small change in ε₁ would remove that crossing. At energies just above the plasmon it stays under 0.02, and it turns negative again at 16.49 eV. Its widest positive stretch after that is from 19.28 eV to the spectrum's end, at 24.00 eV."]}, "run_times": {"this_property": ["r²SCAN single point with independent-particle optics (16 atoms, 338 k-points, 115 empty bands, k·p interpolation between the k-points): 80 s on 16 vCPUs (Intel Xeon)."]}}